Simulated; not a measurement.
{"formula": "Na7Co2O6", "space_group": "C2/c", "property": "relaxed structure and ground state", "method": {"name": "r²SCAN0", "program": "dft", "in_general": "The crystal is relaxed with density functional theory in a plane-wave PAW code, using r²SCAN0, a hybrid of r²SCAN with a quarter of exact exchange, with spin. DFT starts from a learned potential's guess (PET-MAD or PET-OMat) where that lies near the starting structure, and from the starting structure too where the guess goes far. A few collinear magnetic orders are tried wherever a moment survives, and the relaxation keeps the starting symmetry unless such an order lowers it. All this is at 0 K, for perfectly ordered crystals, without zero-point energy, spin–orbit coupling, a Hubbard U or long-range dispersion forces. Here r²SCAN relaxes each crystal first and searches its magnetic orders. r²SCAN0 then relaxes it again on a coarser k-mesh, and its energy is corrected to the usual mesh by the change that r²SCAN shows between the two. In HSE06, where we tested it, that leaves an error of about 2 meV per atom in an insulator, and up to 20 in a metal. Where both functionals give a crystal no moments and a gap of over 0.15 eV, and r²SCAN shows that the coarser mesh displaces its structure, that is corrected in the same way.", "caveats": ["The hcp Co that was compared keeps the crystal's symmetry. In our tests in HSE06, a state of its d orbitals with lower symmetry lay up to 0.11 eV per atom below that, though still above fcc Co."]}, "notes": ["The hcp Co that was compared keeps the crystal's symmetry. In our tests in HSE06, a state of its d orbitals with lower symmetry lay up to 0.11 eV per atom below that, though still above fcc Co."], "caution": "Some of these results are doubtful; see the notes after them.", "structure": {"cell": {"a": 14.319, "b": 5.724, "c": 10.554, "beta": 105.24}, "sites": [["Na", "4e", 0, 0.0692, 0.25], ["Na", "8f", 0.0606, 0.3645, 0.654], ["Na", "8f", 0.1668, 0.4018, 0.4052], ["Na", "8f", 0.2258, 0.0294, 0.8037], ["Co", "8f", 0.1233, 0.1166, 0.0381], ["O", "8f", 0.0969, 0.2311, 0.8754], ["O", "8f", 0.1205, 0.271, 0.1874], ["O", "8f", 0.1734, 0.1728, 0.5821]], "relaxed_in": "r²SCAN0", "starting_structure": "a measured one from the Crystallography Open Database", "before_relaxation": {"space_group": "C2/c", "cell": {"a": 14.603, "b": 5.813, "c": 10.586, "beta": 104.97}, "sites": [["Na", "4e", 0, 0.0718, 0.25], ["Na", "8f", 0.0603, 0.3633, 0.6507], ["Na", "8f", 0.167, 0.4054, 0.4053], ["Na", "8f", 0.2239, 0.0334, 0.806], ["Co", "8f", 0.1238, 0.1159, 0.039], ["O", "8f", 0.0958, 0.2322, 0.8764], ["O", "8f", 0.1205, 0.2742, 0.1872], ["O", "8f", 0.1733, 0.1696, 0.5803]]}}, "values": {"volume_Å3_per_atom": 13.91, "density_g_per_cm3": 2.98, "formation_energy_eV_per_atom": -1.535, "band_gap_eV": 3.31, "least_direct_gap_eV": 3.64, "magnetic_order": "ferrimagnetic", "net_spin_moment_μB_per_formula_unit": 1.0, "largest_atomic_spin_moment_μB": 2.84}, "measured": ["Measured at an unlisted temperature: a = 14.603 Å, b = 5.813 Å, c = 10.586 Å and β = 104.97° (Sofin et al., Solid State Sciences 6, 1163, 2004; COD 1534980). The relaxed volume is 3.9% smaller. In the measured cell, the relaxed fractional coordinates put every atom within 0.05 Å of its measured place."], "notes_on_the_results": {"notes": ["Relaxed Na₇Co₂O₆: space group C2/c, 30 atoms in the primitive cell, 13.91 Å³ per atom, 2.98 g/cm³", "Neighbours: Na1 has 4 O (2 at 2.31 and 2 at 2.38 Å) [NaO₄, with angles of 88, 99, 120 and 125°]. Na2 and Na3 have 4 O at 2.24 to 2.38 Å [NaO₄, with angles of 89 to 130°]. Na4 has 5 O at 2.40 to 2.61 Å [distorted NaO₅ square pyramid]. Co has 3 O (1 at 1.78 and 2 at 1.82 Å) [CoO₃ trigonal plane]. O1, O2 and O3 have 1 Co at 1.78 to 1.82 Å and 5 Na at 2.24 to 2.61 Å. The shortest Na–Na distance is 2.90 Å, Na–Co 2.92 Å and Co–Co 3.66 Å.", "Formation energy: −1.535 eV per atom, from bcc Na (space group Im-3m), hcp Co (space group P6_3/mmc, antiferromagnetic in the lowest state that our search found in r²SCAN0, unlike the real metal) and O₂ molecules.", "Magnetism: ferrimagnetic, with a net moment of 1.00 μB per formula unit (μ₀M = 0.056 T). Spins are opposed in all of the Co–Co pairs at 3.66 Å and in all at 4.21 Å. The moments within atomic spheres, whose radii are about 0.4 of each atom's shortest bond and so grow with it, are Co 2.84 and −2.48; O1 0.30 and −0.16; O2 0.29 and −0.11; O3 0.31 and −0.11 μB. r²SCAN searched the magnetic orders from 12 collinear starts, and its best with opposed spins was then relaxed in r²SCAN0, as were parallel spins. In r²SCAN0 it lies 190 meV per Co below them. r²SCAN ranked the orders without a gap, which changes the couplings, so an order that wasn't tried in r²SCAN0 may lie lower. In r²SCAN itself, the best order with opposed spins lies 11.9 meV per Co below parallel spins.", "This order shifts atoms by up to 0.09 Å, which is averaged out in the structure above. Before that averaging, half of Co has 3 O (1 at 1.75, 1 at 1.76 and 1 at 1.77 Å) and half has 3 O (1 at 1.82, 1 at 1.86 and 1 at 1.88 Å).", "r²SCAN0 began from r²SCAN's result, and ran on a coarser k-mesh. r²SCAN makes this crystal a metal, unlike r²SCAN0, so it can't correct the energy for that mesh, which may leave it off by a few meV per atom.", "r²SCAN had relaxed the crystal to 14.02 Å³ per atom.", "The first relaxation, in r²SCAN, ended with no gap, so r²SCAN0 was also started from the starting structure. That start ended within 4 meV per atom of the first, which is too near to rank them on these k-meshes. The first one's result is given.", "Band gap (r²SCAN0): 3.31 eV, from the top of the valence bands at the zone-boundary point k = (1, 0, 0) in the majority spin to the bottom of the conduction bands at Γ in the other. The least direct gap within one spin is 3.64 eV, at Γ. Here k is in the reciprocal axes of the conventional cell. On this structure r²SCAN has no gap."]}, "run_times": {"this_calculation": ["The learned potential PET-OMat, first guess at the structure, which DFT may not use (30 atoms): 11 s on 4 vCPUs (AMD EPYC).", "r²SCAN single point, 37 runs: from 6 s (30 atoms, 72 k-points, light settings) to 9.1 min (30 atoms, 216 k-points, spin-polarised) on 16 vCPUs, summing to 31 min.", "r²SCAN relaxation (30 atoms, 108 k-points, spin-polarised, 5 steps): 38 s on 16 vCPUs (AMD EPYC).", "r²SCAN+U single point, 2 runs (30 atoms, 24 k-points, spin-polarised): 29 to 62 s each on 16 vCPUs.", "r²SCAN+U search for the lowest filling of the orbitals, 4 runs (30 atoms, 9 k-points, spin-polarised, light settings): 28 s to 7.1 min each on 4 vCPUs (AMD EPYC), summing to 14 min.", "r²SCAN+U single point, 36 runs (spin-polarised): from 11 s (30 atoms, 30 k-points, light settings) to 2.3 min (60 atoms, 60 k-points) on 16 vCPUs, summing to 26 min.", "r²SCAN+U single point, 10 runs (30 atoms, light settings): from 12 s (30 k-points) to 29 s (15 k-points, spin-polarised) on 4 vCPUs (AMD EPYC), summing to 3.4 min.", "r²SCAN0 single point, 3 runs (30 atoms, 30 k-points, spin-polarised): 2.4 to 4.5 min each on 32 vCPUs, summing to 9.7 min.", "r²SCAN0 single point (30 atoms, 36 k-points, spin-polarised): 5.1 min on 16 vCPUs (Intel Xeon).", "PBEsol+U single point, with its SCF unconverged (30 atoms, 9 k-points, spin-polarised): 5.4 min on 4 vCPUs (AMD EPYC).", "PBEsol+U single point, 10 runs (30 atoms, 9 k-points, spin-polarised): 12 s to 4.6 min each on 4 vCPUs (AMD EPYC), summing to 13 min.", "PBEsol+U search for the lowest filling of the orbitals, 4 runs (30 atoms, 9 k-points, spin-polarised, light settings): 3.3 to 10 min each on 4 vCPUs (AMD EPYC), summing to 24 min.", "r²SCAN0 single point, 5 runs (30 atoms, 30 k-points, spin-polarised): 7.8 to 20 min each on 32 vCPUs, summing to 71 min.", "r²SCAN0 relaxation, 2 runs (30 atoms, 30 k-points, spin-polarised): 5.1 min (7 steps) and 5.9 min (11 steps) on 32 vCPUs (AMD EPYC).", "r²SCAN0 relaxation (30 atoms, 30 k-points, spin-polarised, 9 steps): 2.5 h on 32 vCPUs (Intel Xeon).", "r²SCAN0 relaxation, with its SCF unconverged, 2 runs (30 atoms, 30 k-points, spin-polarised): 1.7 to 2.5 min each on 32 vCPUs (AMD EPYC).", "r²SCAN single point with band energies, 2 runs (30 atoms, 240 k-points, spin-polarised): 3.8 min (bands at 10 k-points) and 6.8 min (bands at 164 k-points) on 16 vCPUs (Intel Xeon).", "r²SCAN0 single point with band energies (30 atoms, 36 k-points, bands at 2 k-points, spin-polarised): 2.7 min on 32 vCPUs (AMD EPYC).", "Together these used 158 vCPU-hours."]}}